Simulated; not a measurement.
{"property": "adsorption energy", "adsorbate": "EtOH", "adsorbate_name": "ethanol", "adsorbate_formula": "C2H6O", "surface": "bare Pd(111)", "series": ["Adsorption of water and the alcohols, ROH, on bare Pd(111), changing the group R", "Adsorption of ethyl compounds, EtX, on bare Pd(111), changing the head group X", "Adsorption of EtOH on the close-packed faces of bare metals, changing the metal"], "definition": "The energy of the slab with one adsorbate, less those of the relaxed clean slab and the free adsorbate, so that a negative one means binding. It has no zero-point, thermal or spin–orbit term.", "method": "Plane-wave PAW DFT, with a dipole correction and Gaussian smearing of 0.2 eV, extrapolated to none. r²SCAN+rVV10 relaxed the slabs at a cutoff of 570 eV with a shifted 2×2 mesh, and their energies are single points with a shifted 3×3 mesh. rev-vdW-DF2 and vdW-DF2 each relaxed the lowest structure and its references again, with no search of its own (so a looser form may be lower in it) and with the slab scaled to its own lattice, at 510 eV (570 for vdW-DF2). The free adsorbate is in a box, at Γ with 0.01 eV of smearing, relaxed from a conformer that the learned potential OrbMol chose. The DFT code's cutoffs are the middle of a smooth edge, and its single points have its search for lower electronic states. The slab's runs have no spin, though r²SCAN+rVV10 would lower the clean one's free energy at this smearing by 0.43 eV by making it magnetic, which is probably an artefact.", "slab": "The slab was cut from the bulk crystal, with 4 atomic layers. The lowest 2 are held at the bulk's places. Its cell has 64 Pd, and one adsorbate on one side, which is 0.95 per nm².", "search": "The learned potential PET-MAD with D3 and another learned potential proposed poses from 240 starts and 48 further moves. DFT took a few steps in 10 trials, and went on to relax 4. The search was for the whole molecule, and didn't look for its reactions, whose products may lie much lower. Starts were put in contact, so a barrier may lie between the gas and a structure here.", "known_errors": "Against 16 measured energies of NH₃ and small organic molecules on Cu, Ag, Au and Pt, r²SCAN+rVV10 failed our check. It missed them by 0.22 eV on average (31% of their mean), always binding too strongly, and changes between like cases by 0.22 eV (42%). The other methods' errors in the energies were 11% in rev-vdW-DF2, 34% in vdW-DF2 and 55% in RPBE (4 cases). Against the RPA on its own structures, on Cu, Ru, Mo and TiN, r²SCAN+rVV10 bound molecules more strongly by 0.42 eV on average (44%, in 38 cases), and atoms and radicals by 0.45 eV (12%, in 17). rev-vdW-DF2 did so by 21% and 13%. In 70 random cases, two searches that were at least as thorough as this one differed by over 0.05 eV in five (by up to 1.2 eV, or about 50%), and in a sixth only one of them found a minimum with the molecule whole. So a lower structure is missed in a few per cent or more. In 25 cases, 1.3 to 2 times the area moved the energy by 0.02 eV on average (1%), and 0.19 at most. On ten metallic faces two more held layers moved CO's and O's energies by 0.06 eV on average (2%), and by 0.13 at most.", "adsorption_energy_eV": {"r²SCAN+rVV10": -0.84, "rev-vdW-DF2": -0.65, "vdW-DF2": -0.53}, "agreement": "The 3 functionals agree on the sign. They span 0.31 eV, or 37% of r²SCAN+rVV10's value.", "log10_of_the_desorption_rate_per_s": {"about": "Only an estimate, which takes the binding energy for the barrier. Its prefactor of 1e16 per second is assumed, and could be off by two or three powers of ten. Each 0.1 eV of error in the energy is about another, and r²SCAN+rVV10 mostly binds too strongly, so the true rate is probably higher, and may lie outside the range. A reaction may come first.", "150 °C": {"r²SCAN+rVV10": 6, "range_over_the_functionals": [6, 10]}, "300 °C": {"r²SCAN+rVV10": 9, "range_over_the_functionals": [9, 11]}}, "in_r²SCAN+rVV10": {"geometry": {"about": "A bond here is a distance within 0.4 Å of the sum of two covalent radii, or 0.3 Å with H.", "binding": "Its O is bonded to 1 Pd of the surface.", "bonds_to_the_surface": {"adsorbate O (which had bonds to 1 C and 1 H) to surface Pd": {"ang": [2.3], "bond_index_ICOBI": [0.15]}}, "height_of_its_lowest_O_over_the_outermost_Pd_ang": 2.33, "its_most_changed_bonds_free_and_adsorbed_ang": {"C–O": [[1.426, 1.448]], "C–H": [[1.09, 1.104], [1.098, 1.094], [1.098, 1.102], [1.09, 1.091]]}, "angles_free_and_adsorbed_deg": {"at its bonded O": [[108.3], [108.7]]}, "largest_move_in_the_slab_but_for_H_ang": {"Pd": 0.05}, "shortest_distance_to_its_periodic_images_ang": 7.3}, "parts_of_the_energy_eV": {"straining_the_slab": 0.01, "straining_the_adsorbate": 0.02, "joining_the_two_in_those_shapes": -0.87}, "rVV10's_term_within_the_whole_eV": -0.32, "bader_charges_e": {"net_on_the_adsorbate's_atoms": 0.05, "at_its_closest_bonds_before_and_after": {"adsorbate O (which had bonds to 1 C and 1 H)": [-1.11, -1.09], "surface Pd": [-0.03, 0.1]}}, "dipole_of_the_free_adsorbate_debye": 1.54, "work_function_clean_and_covered_eV": [5.33, 4.58], "d_band_centre_of_the_clean_site_from_the_fermi_level_eV": {"Pd": -1.82}, "other_relaxed_structures": [{"binding": "Its O is bonded to 1 Pd of the surface.", "closest_bonds": ["adsorbate O (which had bonds to 1 C and 1 H) to surface Pd, 2.27 Å"], "energy_from_the_same_zero_eV": -0.81}], "structure": {"about": "In Å, from the slab's nearest atom, with z along the outward normal.", "cell_ang": [[11.004, 0.0, 0.0], [-5.502, 9.529, 0.0], [0.0, 0.0, 28.0]], "adsorbate": ["C 0.22 -0.71 3.22", "C 0.12 -2.20 3.04", "O 1.30 -2.65 2.34", "H 0.27 -0.21 2.24", "H 1.11 -0.44 3.79", "H -0.67 -0.33 3.73", "H 0.08 -2.71 4.01", "H -0.78 -2.48 2.46", "H 1.30 -3.62 2.33"], "nearest_atoms_of_the_slab": ["Pd 0.00 0.00 0.00", "Pd 1.39 -2.39 0.06", "Pd -1.39 -2.40 0.00", "Pd 0.00 -4.80 0.00", "Pd 2.76 -4.80 0.00", "Pd 2.77 0.00 0.00", "Pd 1.38 2.37 0.01", "Pd 4.15 -2.40 0.01", "Pd -2.75 -0.02 0.01", "Pd -1.37 2.37 0.01"]}}, "as_the_other_functionals_relaxed_it": {"rev-vdW-DF2": {"lattice_longer_by_percent": 0.6, "bond_from_its_O_to_Pd_ang": 2.33}, "vdW-DF2": {"lattice_longer_by_percent": 5.1, "binding": "Its O is near enough to the surface's Pd for a long or partial bond.", "distance_from_its_O_to_Pd_ang": 2.46}}, "orbital_levels_from_the_vacuum_eV": {"about": "An empty level within 1.2 eV of the vacuum is left out.", "r²SCAN+rVV10": {"free_adsorbate": {"highest_filled": -6.51}}}, "runs_below": "They are those on the slab with its adsorbate, and any that ran out of memory. The references' had like inputs, and are left out with their warnings. The first steps were stopped after six on purpose, which the DFT code can call a failure.", "run_times": ["relaxations with a learned potential, and not DFT (73 atoms): 21 s on one shared H100.", "search for poses with the learned potential PET-MAD-S 1.6.0 and D3 (73 atoms): 1,052 s on 16 vCPUs (AMD EPYC).", "r²SCAN+rVV10 first steps from several poses in the DFT code, 3 runs (73 atoms): 817 to 1,369 s each on 8 vCPUs (AMD EPYC, Intel Xeon).", "r²SCAN+rVV10 relaxation, 4 runs (73 atoms): 72 to 853 s each on 8 vCPUs (AMD EPYC).", "r²SCAN+rVV10 single point, 2 runs (73 atoms): 394 to 743 s each on 8 vCPUs (AMD EPYC).", "rev-vdW-DF2 relaxation (73 atoms): 267 s on 8 vCPUs (AMD EPYC).", "rev-vdW-DF2 single point (73 atoms): 160 s on 8 vCPUs (AMD EPYC).", "vdW-DF2 relaxation (73 atoms): 887 s on 8 vCPUs (AMD EPYC).", "vdW-DF2 single point (73 atoms): 100 s on 16 vCPUs (AMD EPYC)."]}